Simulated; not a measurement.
{"material": "amorphous Ti₄₉Nb₂₉Si₁₃Zr₉", "family": "amorphous metals", "design": {"base": "Ti", "second": "Si", "second_percent": 13, "third": "Zr", "third_percent": 9, "fourth": "Nb", "fourth_percent": 29}, "nominal_atomic_percent": {"Nb": 29.0, "Si": 13.0, "Ti": 49.0, "Zr": 9.0}, "method": "The learned potential PET-MAD-S 1.6 cooled 6 melts of about 100 atoms (starting temperature 2100 to 2400 K) at 23 to 79 K/ps, with its pressure corrected to DFT's, to 45% of their starting temperature, and then to 300 K in a few ps. r²SCAN then relaxed each glass's atoms and volume at 0 K. So fast a quench leaves more disorder than a real glass has, and the composition may really crystallise or unmix. VASP then calculated the cells in r²SCAN at one k-point, without spin. A cell counts as relaxed if no force is over 0.15 eV/Å. For the moduli, our DFT code relaxed the atoms of each cell further, to a tolerance of 0.01 eV/Å, in r²SCAN at one k-point, at VASP's volume and with spin treated as in VASP. In the cells that gave moduli, atoms moved by up to 0.42 Å, so some of the moduli are of a slightly different structure from the other values'. Our DFT code then relaxed the atoms again under each of six strains, at ±1%. A cell gives no moduli if an atom then moves by over 0.15 Å. The cells that stay elastic may be stiffer than the others. One k-point is coarse for a metal, so a finer mesh could move the moduli either way. The moduli are Voigt's averages, an upper bound. Neighbours are counted within the mean of their solid-angle shells, and their means are over the atoms. The mean bond length averages each kind of bond's median. In the list of neighbours alone, the pairs of Zr with any metal are instead counted up to the first minimum in each pair's radial distribution function, pooled over our metallic glasses: 4.14 Å for Nb–Zr, 4.06 Å for Ti–Zr and 4.18 Å for Zr–Zr. Those minima are broad, and cutoffs that were 0.1 Å shorter would lower the count around Zr by 2%. The longest of those pairs needn't touch. The solid-angle shells leave out a large atom's furthest neighbours, so the mean coordination number is under this list's average of 12.6, and the mean bond length is shorter than it would be over this list's pairs. Counts up to those minima weren't in the check against measurements. The formation energy is from the elements' crystals and molecules, whose runs had their own cutoff and k-meshes, with no correction.", "check_against_measurements": {"summary": "Against measurements on amorphous metals, this method's mean error, and its root-mean-square error in a change, were: density 3% high and 9% (31 cases); Young's modulus 9% low and 17% (58 cases, and 2 with no value). Over amorphous materials of all sorts, they were 1% high and 2% for 50 bond lengths, and 1% high and 13% for 53 coordination numbers. No formation energy or thermal conductivity was compared. Magnetisations were compared almost only for alloys rich in Fe, Co and Ni. The spins start parallel, so a dilute alloy can keep a moment here and really be no ferromagnet, as Co₄₅Y₅₅ did, with 0.12 T. Moduli for which DFT relaxed the atoms under strain, as here, weren't compared with measurements. In those that were, a learned potential proposed how the atoms shift, which relaxes them less fully, and so gives stiffer values. So this record's method is probably further below measured moduli, on average, than that comparison shows.", "properties": {"density": {"bar": "missed, with an error in a change of 9%, against a bar of 5.5% and 80% for predicting no change", "least_change_taken_as_resolved": "10%"}, "Young's modulus": {"bar": "unchecked", "least_change_taken_as_resolved": "22%"}}}, "caution": "Some of these results are doubtful; see the notes after them.", "density_g_per_cm3": {"mean": 5.877, "standard_error": 0.007, "cells": 6}, "youngs_modulus_gpa": {"mean": 91.284, "standard_error": 2.401, "cells": 5}, "mean_coordination": {"mean": 12.237, "standard_error": 0.052, "cells": 6}, "mean_bond_length_angstrom": {"mean": 2.933, "standard_error": 0.004, "cells": 6}, "formation_energy_ev_per_atom": {"mean": -0.108, "standard_error": 0.005, "cells": 6}, "reuss_lower_bound_on_youngs_modulus_gpa": 80.542, "neighbours": {"Nb": {"Nb": {"number": 3.529, "median_distance_angstrom": 3.016}, "Si": {"number": 1.477, "median_distance_angstrom": 2.703}, "Ti": {"number": 6.448, "median_distance_angstrom": 2.97}, "Zr": {"number": 1.466, "median_distance_angstrom": 3.216}}, "Si": {"Nb": {"number": 3.295, "median_distance_angstrom": 2.703}, "Si": {"number": 0.179, "median_distance_angstrom": 3.117}, "Ti": {"number": 5.167, "median_distance_angstrom": 2.663}, "Zr": {"number": 1.295, "median_distance_angstrom": 2.813}}, "Ti": {"Nb": {"number": 3.816, "median_distance_angstrom": 2.97}, "Si": {"number": 1.371, "median_distance_angstrom": 2.663}, "Ti": {"number": 5.952, "median_distance_angstrom": 2.921}, "Zr": {"number": 1.391, "median_distance_angstrom": 3.157}}, "Zr": {"Nb": {"number": 4.722, "median_distance_angstrom": 3.216}, "Si": {"number": 1.87, "median_distance_angstrom": 2.813}, "Ti": {"number": 7.574, "median_distance_angstrom": 3.157}, "Zr": {"number": 1.333, "median_distance_angstrom": 3.351}}}, "notes_on_the_results": {"remarks": ["1 of the 6 melts showed Bragg peaks at first, and ended amorphous only when cooled again, faster.", "Cell 2 gave no elastic constants. An atom moved by over 0.15 Å under a strain of 1%, which doesn't count as elastic.", "For Si–Si, over half of the pairs counted lie more than 0.4 Å beyond the sum of their covalent radii, so the figures may take in near contacts as well as bonds."]}, "run_times": ["tight r²SCAN relaxation in our DFT code, 6 runs (98 to 102 atoms): 28 to 71 s each on 16 vCPUs (AMD EPYC, Intel Xeon).", "r²SCAN relaxations in our DFT code at a strain of each sign, 33 runs (98 to 102 atoms): 58 to 223 s each on 16 vCPUs (AMD EPYC, Intel Xeon)."]}